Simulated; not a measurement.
{"formula": "CuNbO3F", "space_group": "P-1", "property": "electronic permittivity and Born charges", "method": {"name": "HSE06 perturbation theory, with the ions held, on the structure from r²SCAN, in its magnetic order", "program": "dft", "known_error": "In our tests of HSE06 on 15 magnetic insulators, beside four in which it gave no value or didn't finish, the electronic permittivity was typically 6% from the measured one, and no crystal's mean error was much over 10%, except in two compounds of Eu, whose values were 20 and 51% too high."}, "notes": ["The indices and the reflectance, at normal incidence, hold well below the gap and above the vibrations, and the polarisability is by Clausius and Mossotti's relation. A single permittivity is a mean over directions, and the single index and the reflectance follow from the mean electronic permittivity. The principal indices are listed lowest first, and the birefringence is their spread.", "Tensors have x along a and y in the plane of a and b, and a Born tensor is that of the atom at its site's listed position, with a row for each direction of the field. An element's sites are numbered in the structure's order.", "The structure's stability wasn't tested in HSE06.", "The remaining notes are on the crystal's structure and ground state.", "r²SCAN can choose the wrong magnetic order, or give one to a crystal that really has none."], "caution": "The crystal's structure or ground state is in some doubt; see the notes after the results.", "values": {"electronic_permittivity": 3.93, "refractive_index": 1.98, "principal_refractive_indices": [1.863, 2.005, 2.074], "birefringence": 0.211, "reflectance_below_the_gap": 0.108, "electronic_polarisability_Å3_per_formula_unit": 8.84, "electronic_permittivity_tensor": [[3.9, -0.21, 0.11], [-0.21, 3.69, 0.24], [0.11, 0.24, 4.2]], "born_charges_e": [{"site": "Cu", "mean": 2.32, "tensor": [[1.9, -0.34, 0.22], [-0.52, 2.29, 0.24], [0.2, 0.36, 2.78]]}, {"site": "Nb", "mean": 5.93, "tensor": [[6.76, -0.31, 0.02], [0.03, 5.42, 0.32], [0.07, 0.34, 5.62]]}, {"site": "O1", "mean": -2.19, "tensor": [[-1.3, 0.24, -0.06], [0.21, -3.42, -0.92], [-0.18, -0.99, -1.86]]}, {"site": "O2", "mean": -1.88, "tensor": [[-0.82, 0.02, -0.1], [0.01, -0.79, -0.19], [-0.11, 0.1, -4.02]]}, {"site": "O3", "mean": -2.78, "tensor": [[-5.25, 0.06, -0.01], [0, -1.29, 0.51], [-0.01, 0.42, -1.8]]}, {"site": "F", "mean": -1.41, "tensor": [[-1.3, 0.33, -0.06], [0.26, -2.2, 0.03], [0.04, -0.23, -0.73]]}]}, "structure": {"cell": {"a": 3.779, "b": 6.62, "c": 6.593, "alpha": 66.76, "beta": 86.75, "gamma": 81.34}, "sites": [["Cu", "2i", 0.2136, 0.3552, 0.1914], ["Nb", "2i", 0.2352, 0.1641, 0.7798], ["O", "2i", 0.1759, 0.3955, 0.8878], ["O", "2i", 0.2217, 0.3079, 0.4892], ["O", "2i", 0.2516, 0.9179, 0.1458], ["F", "2i", 0.3331, 0.85, 0.7588]], "relaxed_in": "r²SCAN", "starting_structure": "a measured one from the Crystallography Open Database"}, "ground_state": {"method": "r²SCAN", "program": "dft", "energy_above_hull_meV_per_atom": 27, "magnetic_order": "antiferromagnetic"}, "notes_on_the_results": {"notes": ["The remaining notes are on the crystal's structure and ground state.", "Without a U, the gap in r²SCAN of a compound with moments on an open d shell can be several times too narrow."]}, "run_times": {"this_property": ["HSE06 single point (24 atoms, 16 k-points, spin-polarised): 43 s on 16 vCPUs (AMD EPYC).", "HSE06 DFPT permittivity and Born charges with their ground state (24 atoms, 16 k-points, spin-polarised): 14 min on 32 vCPUs (AMD EPYC).", "Together these used 7.9 vCPU-hours."]}}